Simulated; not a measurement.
{"material": "HfO2 with Sc on 3.12% of the cation sites and V on 3.12% of the cation sites, stress-free", "series": ["HfO2 with 1 Sc on cation sites and 1 X on cation sites, in a cell of 32 formula units, stress-free: the element X changes", "Fluorite oxides with 1 Sc on cation sites and 1 V on cation sites, in a cell of 32 formula units, stress-free: the host changes", "HfO2 with 1 X on cation sites and 1 V on cation sites, in a cell of 32 formula units, stress-free: the element X changes", "HfO2 with n Sc on cation sites and n V on cation sites, in a cell of 32 formula units, stress-free: the number n changes"], "method": "Plane-wave PAW DFT in our DFT code, with static nuclei, in a neutral periodic cell of 32 formula units, Hf30ScVO64. Structures were searched with the learned potential PET-MAD, which also proposed the steps, and relaxed on r²SCAN+rVV10's forces at the k-point (¼, ¼, ¼). Values in r²SCAN, PBEsol and LDA are each relaxed again in that functional, on its own lattice, and HSE06's are single points on the r²SCAN+rVV10 structures. Energies, gaps and charges are taken on four k-points that include Γ, after a search for lower electronic states, which also tries spin in the main method, and in the others if the gap is narrow. A gap is between the last filled and the first empty level there, a defect's included. The smooth cutoff is centred at 570 eV, or 510 eV in HSE06. The cell's edges are free and its angles held, but for the monoclinic phase's own. The polar phase's long axis is a, its polar and spacer layers alternate along b, and its polar axis is c. Space groups are those of the pure oxides. Each phase was tested for a plateau by relaxing its atoms further, towards 0.001 eV/Å, and then its cell if they moved, and any fall of over 0.5 meV per formula unit was kept. The cations are in one fixed quasi-random arrangement. Coordinations are Hoppe's effective ones, with their weighted bond lengths. The search for the tetragonal phase leans against forms in which Hf and Zr lose their eighth bond, and of two searches for a sevenfold phase, one that keeps it whole is preferred to one that half collapses. Two cells' levels are lined up by the mean electrostatic potential at their O atoms. There is no vibrational, surface or interface energy.", "known_errors": ["The checks against measurements give mean differences, for r²SCAN+rVV10 unless another method is named. Our marks were set beforehand. A value's is in brackets, and changes between compositions or stresses have to be within 50% of their size, with 80% going the right way.", "The polar phase's lattice constants, against measured ones of HfO2 with Ce, Y or Zr and of ZrO2: 0.6% off on 16 values (mark 1%). This met our marks.", "The HSE06 gap, against a film of Hf0.5Zr0.5O2: 6% too high on 1 value (mark 10%). This met our marks.", "The tetragonal phase's energy over the monoclinic's at 0 K, against the heats of that change in hot HfO2 and ZrO2: 28% too high on 2 values (mark 30%); the change is 98% off. This missed our marks.", "Whether the dopants with which one lab found a high remanent polarisation (Y, La, Sr, Ba, Nd, Sm and Er) favour polar over monoclinic HfO2, at 6.25%, more than those with a low one (Al, Ga, In, Mg, Co and Ni): 42 of 42 pairs go the right way. This met our marks. The order within either group wasn't tested.", "Which way HfO2's phases move with more Y, Sr, Ba, Mg or Ce, against experiment: 5 of 6 go the right way. This met our marks. The wrong one is Mg's.", "Other dopants weren't checked, nor the effects of vacancies or strain.", "VASP's r²SCAN+rVV10 differs by 6% on 23 energies (of 36 meV per formula unit on average).", "In undoped crystals, on 33 energies (of 47 meV per formula unit on average), the differences from the RPA are 6% for r²SCAN+rVV10, 33% for r²SCAN, 13% for PBEsol, 35% for LDA and 50% for HSE06.", "A doped cell's stress-free phases are searched twice, the second time harder. So a lower form may remain.", "Another quasi-random arrangement of the dopants changed 84 energies between phases by 24% on average, and 28 meV per formula unit at most."], "energy_over_the_polar_phase_meV_per_formula_unit": {"monoclinic (P2₁/c)": {"r²SCAN+rVV10": -42.2, "r²SCAN": -57.7, "PBEsol": -58.9, "LDA": -50.3, "HSE06": -62.4, "methods_agree_on_the_sign": "yes"}, "antipolar orthorhombic (Pbca)": {"r²SCAN+rVV10": -14.4, "r²SCAN": -7.8, "PBEsol": -12.3, "LDA": -17.0, "HSE06": -1.8, "methods_agree_on_the_sign": "too close to tell"}, "tetragonal (P4₂/nmc)": {"r²SCAN+rVV10": 45.8, "r²SCAN": 43.9, "PBEsol": 43.3, "LDA": 38.1, "HSE06": 38.5, "methods_agree_on_the_sign": "yes"}, "non-polar orthorhombic (Pbcn)": {"r²SCAN+rVV10": 48.0, "r²SCAN": 6.6, "PBEsol": 45.9, "LDA": 102.2, "HSE06": -17.0, "methods_agree_on_the_sign": "no"}}, "lowest_of_these": {"r²SCAN+rVV10": "monoclinic", "r²SCAN": "monoclinic", "PBEsol": "monoclinic", "LDA": "monoclinic", "HSE06": "monoclinic"}, "r²SCAN+rVV10_over_the_polar_phase_in_two_other_quasi_random_arrangements_searched_once_meV_per_formula_unit": [{"monoclinic": -44.4, "antipolar": -17.8, "tetragonal": 39.1, "Pbcn": 39.9}, {"monoclinic": -43.5, "antipolar": -13.4, "tetragonal": 44.5, "Pbcn": 45.0}], "changes": {"from": "HfO2, stress-free", "the monoclinic (P2₁/c) phase's energy over the polar phase's, in meV per formula unit": {"r²SCAN+rVV10": 2.0, "r²SCAN": 4.0, "PBEsol": 1.9, "LDA": -0.7, "HSE06": 6.9, "methods_agree_on_the_sign": "too close to tell"}, "the antipolar orthorhombic (Pbca) phase's energy over the polar phase's, in meV per formula unit": {"r²SCAN+rVV10": 5.4, "r²SCAN": 8.2, "PBEsol": 4.4, "LDA": 1.6, "HSE06": 11.6, "methods_agree_on_the_sign": "too close to tell"}, "the tetragonal (P4₂/nmc) phase's energy over the polar phase's, in meV per formula unit": {"r²SCAN+rVV10": -35.5, "r²SCAN": -38.8, "PBEsol": -32.0, "LDA": -30.2, "HSE06": -38.7, "methods_agree_on_the_sign": "yes"}, "the non-polar orthorhombic (Pbcn) phase's energy over the polar phase's, in meV per formula unit": {"r²SCAN+rVV10": -17.9, "r²SCAN": -13.8, "PBEsol": -16.7, "LDA": -20.8, "HSE06": -12.9, "methods_agree_on_the_sign": "yes"}, "the polar phase's gap, in eV": {"r²SCAN+rVV10": -3.11, "r²SCAN": -3.03, "PBEsol": -2.77, "LDA": -2.82, "HSE06": -3.12, "methods_agree_on_the_sign": "yes"}, "the polar phase's last filled and first empty levels, in eV": {"HSE06": [0.1, -3.02]}}, "phases": {"polar orthorhombic (Pca2₁)": {"search": "PET-MAD relaxed 51 starts, of which 51 kept this phase, and r²SCAN+rVV10 refined 2.", "r²SCAN+rVV10": {"a_b_c_A": [5.241, 5.008, 5.039], "volume_per_cation_site_A3": 33.07, "by_element": {"Sc": {"coordination": 6.6, "bond_A": 2.154, "bader_charge_e": 2.13}, "Hf": {"coordination": 6.7, "bond_A": 2.126, "bader_charge_e": 2.73}, "V": {"coordination": 4.9, "bond_A": 1.856, "bader_charge_e": 2.36}, "O": {"coordination": 3.3, "bond_A": 2.113, "bader_charge_e": -1.35}}, "mean_anion_shifts_from_fluorite_A": {"tetragonal_along_a": 0.364, "polar_along_c": 0.27, "antipolar_along_c": 0.28}, "rms_shift_from_the_pure_phase_A": 0.09}, "r²SCAN": {"a_b_c_A": [5.262, 5.021, 5.055]}, "PBEsol": {"a_b_c_A": [5.237, 5.008, 5.038]}, "LDA": {"a_b_c_A": [5.184, 4.965, 4.992]}, "gap_eV": {"r²SCAN+rVV10": 1.87, "r²SCAN": 1.95, "PBEsol": 1.61, "LDA": 1.55, "HSE06": 3.02}}, "monoclinic (P2₁/c)": {"search": "PET-MAD relaxed 51 starts, of which 51 kept this phase, and r²SCAN+rVV10 refined 2.", "r²SCAN+rVV10": {"a_b_c_A": [5.257, 5.079, 5.17], "angles_deg": [90.0, 90.0, 99.3], "volume_per_cation_site_A3": 34.06, "by_element": {"Sc": {"coordination": 6.5, "bond_A": 2.144, "bader_charge_e": 2.12}, "Hf": {"coordination": 6.7, "bond_A": 2.123, "bader_charge_e": 2.72}, "V": {"coordination": 4.5, "bond_A": 1.862, "bader_charge_e": 2.34}, "O": {"coordination": 3.4, "bond_A": 2.113, "bader_charge_e": -1.35}}}, "r²SCAN": {"a_b_c_A": [5.307, 5.107, 5.159], "angles_deg": [90.0, 90.0, 99.3]}, "PBEsol": {"a_b_c_A": [5.265, 5.085, 5.164], "angles_deg": [90.0, 90.0, 99.6]}, "LDA": {"a_b_c_A": [5.206, 5.036, 5.129], "angles_deg": [90.0, 90.0, 99.6]}, "gap_eV": {"r²SCAN+rVV10": 1.8, "r²SCAN": 1.9, "PBEsol": 1.55, "LDA": 1.55, "HSE06": 2.89}, "last_filled_and_first_empty_levels'_shifts_from_the_polar_phase_eV": {"HSE06": [0.03, -0.1]}}, "antipolar orthorhombic (Pbca)": {"search": "PET-MAD relaxed 51 starts, of which 51 kept this phase, and r²SCAN+rVV10 refined 2.", "r²SCAN+rVV10": {"a_b_c_A": [5.208, 4.978, 5.039], "volume_per_cation_site_A3": 32.66, "by_element": {"Sc": {"coordination": 6.8, "bond_A": 2.164, "bader_charge_e": 2.14}, "Hf": {"coordination": 6.8, "bond_A": 2.131, "bader_charge_e": 2.73}, "V": {"coordination": 5.3, "bond_A": 1.921, "bader_charge_e": 2.34}, "O": {"coordination": 3.4, "bond_A": 2.119, "bader_charge_e": -1.35}}}, "r²SCAN": {"a_b_c_A": [5.219, 4.994, 5.055]}, "PBEsol": {"a_b_c_A": [5.207, 4.978, 5.038]}, "LDA": {"a_b_c_A": [5.165, 4.935, 4.992]}, "gap_eV": {"r²SCAN+rVV10": 1.96, "r²SCAN": 1.94, "PBEsol": 1.73, "LDA": 1.75, "HSE06": 3.08}, "last_filled_and_first_empty_levels'_shifts_from_the_polar_phase_eV": {"HSE06": [-0.16, -0.1]}}, "tetragonal (P4₂/nmc)": {"search": "PET-MAD relaxed 51 starts, of which 51 kept this phase, and r²SCAN+rVV10 refined 2.", "r²SCAN+rVV10": {"a_b_c_A": [5.179, 5.049, 5.047], "volume_per_cation_site_A3": 32.99, "by_element": {"Sc": {"coordination": 6.5, "bond_A": 2.159, "bader_charge_e": 2.14}, "Hf": {"coordination": 6.5, "bond_A": 2.13, "bader_charge_e": 2.74}, "V": {"coordination": 4.0, "bond_A": 1.74, "bader_charge_e": 2.32}, "O": {"coordination": 3.2, "bond_A": 2.106, "bader_charge_e": -1.35}}, "rms_shift_from_the_pure_phase_A": 0.17, "share_of_Hf_and_Zr_with_eight_bonds_of_those_that_vacancies_allow": 0.93}, "r²SCAN": {"a_b_c_A": [5.215, 5.083, 5.06]}, "PBEsol": {"a_b_c_A": [5.171, 5.048, 5.046]}, "LDA": {"a_b_c_A": [5.095, 5.004, 5.002]}, "gap_eV": {"r²SCAN+rVV10": 2.8, "r²SCAN": 2.58, "PBEsol": 2.5, "LDA": 2.53, "HSE06": 3.95}, "last_filled_and_first_empty_levels'_shifts_from_the_polar_phase_eV": {"HSE06": [-0.16, 0.77]}}, "non-polar orthorhombic (Pbcn)": {"search": "PET-MAD relaxed 51 starts, of which 51 kept this phase, and r²SCAN+rVV10 refined 2.", "r²SCAN+rVV10": {"a_b_c_A": [5.703, 4.89, 5.185], "volume_per_cation_site_A3": 36.14, "by_element": {"Sc": {"coordination": 5.9, "bond_A": 2.103, "bader_charge_e": 2.14}, "Hf": {"coordination": 5.8, "bond_A": 2.078, "bader_charge_e": 2.74}, "V": {"coordination": 4.9, "bond_A": 1.848, "bader_charge_e": 2.39}, "O": {"coordination": 2.9, "bond_A": 2.065, "bader_charge_e": -1.35}}}, "r²SCAN": {"a_b_c_A": [5.733, 4.891, 5.204]}, "PBEsol": {"a_b_c_A": [5.706, 4.892, 5.182]}, "LDA": {"a_b_c_A": [5.635, 4.868, 5.13]}, "gap_eV": {"r²SCAN+rVV10": 2.49, "r²SCAN": 2.49, "PBEsol": 2.24, "LDA": 2.26, "HSE06": 3.62}, "last_filled_and_first_empty_levels'_shifts_from_the_polar_phase_eV": {"HSE06": [-0.38, 0.22]}}}, "r²SCAN+rVV10_structure_of_the_polar_phase": {"cell_A": [[10.482, 0.0, 0.0], [0.0, 10.015, 0.0], [0.0, 0.0, 10.079]], "fractional_positions": {"Sc": "0.0179 0.0080 0.0001", "Hf": "0.0170 0.0092 0.5002; 0.9821 0.2385 0.2489; 0.9851 0.2398 0.7515; 0.0197 0.5092 0.0041; 0.0100 0.5106 0.5030; 0.9858 0.7452 0.2534; 0.9838 0.7440 0.7542; 0.2321 0.0117 0.2471; 0.2332 0.0041 0.7520; 0.2624 0.2398 0.9918; 0.2672 0.2370 0.5014; 0.2330 0.5094 0.7493; 0.2710 0.7416 0.0009; 0.2625 0.7386 0.4940; 0.5149 0.0108 0.9996; 0.5153 0.0054 0.4989; 0.4900 0.2436 0.2537; 0.4841 0.2423 0.7495; 0.5190 0.5114 0.9964; 0.5162 0.5065 0.4985; 0.4857 0.7430 0.2457; 0.4823 0.7413 0.7450; 0.7356 0.0103 0.2465; 0.7343 0.0100 0.7511; 0.7686 0.2411 0.9987; 0.7675 0.2415 0.5014; 0.7355 0.5101 0.2496; 0.7348 0.5104 0.7507; 0.7702 0.7449 0.9993; 0.7638 0.7436 0.5009", "V": "0.2195 0.4972 0.2627", "O": "0.1355 0.1546 0.1275; 0.1171 0.1474 0.3763; 0.1342 0.1430 0.6249; 0.1209 0.1485 0.8732; 0.0671 0.4158 0.1925; 0.1841 0.4130 0.4202; 0.0677 0.4085 0.6765; 0.1842 0.4118 0.9297; 0.1528 0.6309 0.1383; 0.1096 0.6427 0.3797; 0.1328 0.6451 0.6275; 0.1171 0.6467 0.8817; 0.0700 0.9090 0.1811; 0.1827 0.9103 0.4270; 0.0659 0.9102 0.6788; 0.1859 0.9098 0.9283; 0.3831 0.1238 0.1251; 0.3667 0.1044 0.3741; 0.3838 0.1062 0.6235; 0.3671 0.1061 0.8735; 0.3089 0.3747 0.1914; 0.4325 0.3380 0.4321; 0.3157 0.3406 0.6788; 0.4315 0.3421 0.9307; 0.4024 0.6242 0.1094; 0.3496 0.6005 0.3551; 0.3811 0.6038 0.6146; 0.3675 0.6064 0.8670; 0.3215 0.8502 0.1746; 0.4320 0.8346 0.4294; 0.3161 0.8388 0.6745; 0.4339 0.8443 0.9222; 0.6344 0.1483 0.1250; 0.6166 0.1448 0.3744; 0.6335 0.1452 0.6243; 0.6148 0.1460 0.8749; 0.5642 0.4121 0.1797; 0.6827 0.4079 0.4282; 0.5664 0.4115 0.6793; 0.6859 0.4103 0.9284; 0.6434 0.6441 0.1247; 0.6110 0.6425 0.3739; 0.6324 0.6442 0.6231; 0.6182 0.6485 0.8728; 0.5666 0.9136 0.1783; 0.6823 0.9104 0.4278; 0.5668 0.9104 0.6777; 0.6832 0.9141 0.9324; 0.8824 0.1060 0.1246; 0.8671 0.1059 0.3745; 0.8841 0.1053 0.6241; 0.8646 0.1107 0.8716; 0.8193 0.3434 0.1784; 0.9343 0.3403 0.4303; 0.8178 0.3417 0.6796; 0.9381 0.3411 0.9332; 0.8925 0.6100 0.1271; 0.8616 0.6067 0.3773; 0.8825 0.6072 0.6270; 0.8684 0.6033 0.8771; 0.8173 0.8406 0.1824; 0.9324 0.8405 0.4320; 0.8151 0.8400 0.6812; 0.9327 0.8414 0.9283"}}, "notes_on_the_results": {"doubts": ["Of the Hf and Zr that could have eight bonds in the tetragonal cell, fewer keep them in r²SCAN (37%) than in r²SCAN+rVV10 (93%). So that cell has distorted there, and part of the difference between the functionals is one of structure."]}, "run_times": ["one phase's search with PET-MAD, and its r²SCAN+rVV10 relaxations in our DFT code, 20 runs (96 atoms): 150 to 768 s each on 8 vCPUs (AMD EPYC, AMD EPYC 9755, Intel Xeon, Intel Xeon 6975P-C).", "tighter r²SCAN+rVV10 relaxations of the phases in our DFT code, 15 runs (96 atoms): 63 to 211 s each on 8 vCPUs (AMD EPYC 9755).", "r²SCAN+rVV10 single points in our DFT code, with a search for lower electronic states and Bader charges (96 atoms): 3,041 s on 8 vCPUs (AMD EPYC 9755).", "the phases, bands and saddle relaxed again in r²SCAN, in our DFT code, with steps from PET-MAD (96 atoms): 3,060 s on 8 vCPUs (AMD EPYC 9755).", "tighter r²SCAN relaxations of the phases in our DFT code (96 atoms): 350 s on 8 vCPUs (AMD EPYC 9755).", "r²SCAN single points in our DFT code, with a search for lower electronic states (96 atoms): 1,137 s on 8 vCPUs (AMD EPYC 9755).", "the phases, bands and saddle relaxed again in PBEsol, in our DFT code, with steps from PET-MAD (96 atoms): 2,059 s on 8 vCPUs (AMD EPYC 9755).", "tighter PBEsol relaxations of the phases in our DFT code (96 atoms): 344 s on 8 vCPUs (AMD EPYC 9755).", "PBEsol single points in our DFT code, with a search for lower electronic states (96 atoms): 261 s on 8 vCPUs (AMD EPYC 9755).", "the phases, bands and saddle relaxed again in LDA, in our DFT code, with steps from PET-MAD (96 atoms): 2,048 s on 8 vCPUs (AMD EPYC 9755).", "tighter LDA relaxations of the phases in our DFT code (96 atoms): 327 s on 8 vCPUs (AMD EPYC 9755).", "LDA single points in our DFT code, with a search for lower electronic states (96 atoms): 249 s on 8 vCPUs (AMD EPYC 9755).", "HSE06 single points in our DFT code, with a search for lower electronic states, 2 runs (96 atoms): 84 to 105 s each on one H100.", "r²SCAN+rVV10 single points in our DFT code, with a search for lower electronic states, 3 runs (96 atoms): 214 to 417 s each on 8 vCPUs (AMD EPYC 9755)."]}